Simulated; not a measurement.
{"formula": "KNbS2", "space_group": "P6_3/mmc", "property": "point defect", "of": {"defect": "S vacancy"}, "method": {"name": "DD-RSH-CAM supercell at one k-point, with the atoms held where r²SCAN left them after a search in PBEsol, and corrected for its size", "program": "VASP 6.6.1, with our DFT code for the band gap and the permittivities, and pydefect 0.10.1 for the correction", "known_error": "Seven anion vacancies' levels were 0.2 eV from measured ones on average."}, "notes": ["Charges from +2 to −2 were calculated, in a supercell of 72 atoms whose images lie 10.4 Å apart. There, at one mean-value k-point, away from Γ, VASP relaxed ten defect structures with PBEsol, and then, with r²SCAN, the best at each charge that the defect held. A relaxation stops, often at its first step in the second functional, once it is predicted to gain under 4 meV more in the first or 8 meV in the second, and that gain is counted. One that runs out of steps may have up to 50 meV left. The size correction (after Kumagai and Oba) uses a static permittivity of 7.4 to 13.8 by axis.", "VASP then ran DD-RSH-CAM on three of the defect's structures and on the perfect cell, with the atoms held. Those are the states that were stable in r²SCAN or might become so, and the hybrid hasn't tested any other charge. The valence-band top is the perfect cell's highest level, moved by r²SCAN's step from its k-point to the true top, and the gap of 1.4 eV is DD-RSH-CAM's by our DFT code. DD-RSH-CAM's share of exact exchange falls from 100% at short range to 10% at long range, which is the inverse of the crystal's electronic permittivity, and is half way between at 0.4 Å. Where a band edge is made of d levels whose shell isn't full, DD-RSH-CAM's gap can be far too wide: by 1 to 3 eV in the monoxides from MnO to NiO (Liu et al., 2020, J. Phys.: Condens. Matter 32, 015502). In our tests it is 0.7 eV too wide in TiO₂, whose shell is empty, and in LiCoO₂, whose cobalt has no moment, it is 6.5 eV where HSE06 gives 4.2."], "caution": "Some of these results are doubtful; see the notes after them.", "values": {"host_band_gap_eV": 1.37, "stable_charges": [0, -1], "transition_levels": [{"charges": "0/-1", "above_valence_band_eV": 1.03, "below_conduction_band_eV": 0.34}]}, "structure": {"cell": {"a": 3.463, "c": 15.542}, "sites": [["K", "2a", 0, 0, 0], ["Nb", "2b", 0, 0, 0.25], ["S", "4f", "1/3", "2/3", 0.1512]], "relaxed_in": "r²SCAN", "starting_structure": "a calculated one from the Materials Project"}, "ground_state": {"method": "r²SCAN", "program": "our DFT code", "energy_above_hull_meV_per_atom": 0, "magnetic_order": "none"}, "notes_on_the_results": {"notes": ["As the Fermi level rises through the gap, the defect's charge goes from 0 to −1. (0/−1) lies 1.03 eV above the valence-band top and 0.34 eV below the conduction-band bottom. No positive state was found to be stable in the gap.", "Counting from the valence-band top, the study from r²SCAN's energies, in HSE06's gap of 1.3 eV, has (0/−1) at 1.01 eV. That puts (0/−1) 0.28 eV below HSE06's conduction-band bottom.", "At a charge of 0, its 3 nearest Nb (at first 2.52 Å away) move by under 0.05 Å on average, and its nearest S (at first 3.07 Å away) moves about 0.05 Å inwards. At a charge of −1, with one unpaired electron and 68% of the atoms' spin on two Nb, its 3 nearest Nb (at first 2.52 Å away) move by under 0.05 Å on average, and its nearest S (at first 3.07 Å away) moves about 0.05 Å inwards.", "Another form of this crystal is 5 meV per atom lower, so this one may be unstable to a distortion that this supercell can't hold.", "The remaining notes are on the crystal's structure and ground state.", "At its size, the gap in r²SCAN is typically 20 to 40% too narrow, by our tests, and can be under half the real one."]}, "run_times": {"this_property": ["Our DFT code, r²SCAN DFPT permittivity and Born charges with their ground state (8 atoms, 162 k-points, further k-points of its own for the field's response): 13 s on 16 vCPUs (AMD EPYC).", "Our DFT code, RPA@r²SCAN dielectric matrix at one q-point with its ground state (8 atoms, 9 k-points, 673 empty bands, 150 eV screening cutoff): 9 s on 16 vCPUs (Intel Xeon).", "Our DFT code, DD-RSH-CAM single point (8 atoms, 128 k-points): 34 s on 16 vCPUs (Intel Xeon).", "Our DFT code, DD-RSH-CAM's screened stand-in single point with band energies (8 atoms, 128 k-points, bands at 5 k-points): 60 s on 16 vCPUs (Intel Xeon).", "Our DFT code, r²SCAN single point (8 atoms, 98 k-points): 5 s on 4 vCPUs (Intel Xeon).", "Our DFT code, HSE06 single point with band energies (8 atoms, 128 k-points, bands at 5 k-points): 59 s on 16 vCPUs (Intel Xeon).", "Our DFT code, r²SCAN single point with band energies (8 atoms, 162 k-points, bands at 4 k-points): 7 s on 4 vCPUs (Intel Xeon).", "Our DFT code, r²SCAN DFPT Γ-point phonons, permittivity and Born charges with their ground state (8 atoms, 162 k-points, further k-points of its own for the field's response): 16 s on 16 vCPUs (AMD EPYC).", "pydefect, finite-size charge corrections, 12 runs: 2 to 3 s each on 4 vCPUs (AMD EPYC), summing to 25 s.", "Its runs, timed or not, include those on the perfect crystal, and the semilocal search for the defect's structures."]}}